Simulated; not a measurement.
{"film": "amorphous Ga–Zn oxide (Ga:Zn = 5:1)", "defect": "an oxygen vacancy", "method": "Plane-wave PAW DFT in VASP 6.6.1, with the potentials In_d, Ga_d_GW, Zn, O and H, at 450 eV, in a periodic amorphous cell of about 72 metal atoms, made self-consistent at the one k-point (¼, ¼, ¼). Each run begins with a rough one in PBEsol, which in a charged cell gives a BRMIX warning, as it starts from neutral atoms. Every run is a single point at a structure that r²SCAN relaxed in our DFT code, in a cell that a learned potential had quenched. A defect's structure is a minimum from a search about one site. It needn't be the lowest there, nor its charge the stable one. The cell has one defect for about 100 O, and a uniform background cancels any charge. Its O are matched to the perfect film's by the least movement, which also names any vacant site, and a distance from the defect is from the nearest of that site and its H. The O K edge is the absorption of X-rays by one O's 1s electron, in the dipole approximation, as the mean of three polarisations. The cell is made self-consistent, without spin, with a whole 1s electron or half of one taken from that O and from the cell, in the meta-GGA r²SCAN or LAK. With that density held, the empty levels are found at four special k-points. A line's energy is its level, plus the cost in total energy of the whole hole in the same functional, plus one constant for each method, which puts crystalline ZnO's highest peak at 537.6 eV, the median of seven published spectra, which span 1.1 eV. Lines are Gaussians, 1 eV wide at half height, and there are no vibrations or excitations of a second electron. Everything is for 528 to 548 eV. The edge is where the cross-section first reaches 0.25 Mb, the mean energy is weighted by it, and a peak is a maximum that stands out by 3% of the highest. An initial-state shift is the depth of r²SCAN's 1s level with no hole, less the mean in the perfect cell. For that, the levels of the half of the atoms that lie furthest from the defect are aligned with the perfect cell's. The O is the hydroxyl's, or at a vacancy the one within 4 Å whose level the vacancy changes most, up or down. It's compared with the O at the same site of the perfect film. A film's spectrum would be the mean over all its O. The initial-state shifts aren't corrected for the charged defect's periodic images or background. In, Ga and Zn count as bonded to O within 2.65, 2.35 and 2.5 Å, and to H within 2.45, 2.2 and 2.25, and H to O within 1.3.", "film's_making": "The film is modelled by 8 cubic, periodic and stoichiometric cells of 174 atoms, with no surface and no hydrogen of their own. A learned potential cooled each from a melt, at 10 K/ps from 1,900 to 700 K, at no pressure. r²SCAN relaxed the cells to zero pressure, though a cube keeps a shear stress of about 1 GPa, and aged them: it put a vacancy (neutral, and +2) or a proton at each O, or a hydride beside each metal atom, relaxed, undid that and relaxed again, and kept any form that was over 0.04 eV lower with no O–O or metal–metal bond. A wider search can still find lower ones. A sputtered or ALD film isn't made so, and its structure may differ.", "known_errors": "At three sites in r²SCAN with a whole hole, a 3×3×3 mesh in place of the four k-points changed the cross-section by 1% on average, and moved the edge and peaks by at most 0.1 eV, though a faint peak can come or go. No larger cell was tried, and no second code has repeated a spectrum.", "lab_check": "Six measured peaks of crystalline β-Ga₂O₃, In₂O₃ and Mg(OH)₂ were compared with our nearest ones. On the scale that we had fixed beforehand, from the highest peaks of ZnO and MgO, r²SCAN's with a whole hole were 1.0 eV off on average, or 30% of the peaks' spacing, which misses our bar of 15%. That matched different peaks of MgO, so after seeing the spectra we set the scale here on ZnO alone. On it the miss is 0.5 eV (15%) with a whole hole in either functional, which is no fresh test. Half a hole does as well on the oxides, but gives no separate first peak in the hydroxide. The heights weren't checked, and we found no measured spectrum of a film like these or of a defect.", "series": "O K edges: oxygen vacancies in amorphous Ga–Zn oxide (Ga:Zn = 5:1)", "cell": {"name": "cell 3, site 92", "atoms_with_no_defect": "Ga60 Zn12 O102", "side_Å": 12.83, "film's_density_g/cm³": 5.2}, "charge": "+2", "metals_about_the_vacant_site_in_the_perfect_film": "Ga3", "atoms_within_4_Å_of_the_defect_or_described_below,_by_their_numbers_in_this_cell,_xyz_in_Å": "the vacant site: 0.00 0.00 0.00; O 112: 1.91 -0.04 0.22; Ga 33: 0.92 1.01 1.43; Ga 34: -1.97 -0.04 0.60; O 129: -0.89 1.14 1.48; O 153: 0.90 2.33 -0.35; O 111: -2.06 -1.68 -0.38; Ga 52: 1.99 -1.79 -0.33; Ga 2: 2.36 1.39 -0.90; O 88: 0.72 -2.74 0.58; O 91: 0.75 -0.21 2.93; O 128: -3.03 0.98 -0.50; O 82: -2.28 -0.79 2.29; Ga 49: -1.01 -3.17 0.13; O 125: 2.11 0.89 -2.62; Ga 40: -1.03 0.00 3.43; Ga 37: 0.15 3.12 -1.84; O 159: 2.08 2.19 2.27; O 147: 2.52 -1.90 -2.10; O 168: -1.16 2.28 -2.87", "about_this_form": ["The film doesn't go back once this defect is undone, so its changes include a lasting rearrangement."], "O": "atom 112", "is": "the most changed O within 4 Å", "neighbours_(and_how_many_O_each_metal_has)": "Ga at 1.84 Å (4 O), Ga at 1.87 Å (4 O), Ga at 1.88 Å (5 O)", "from_the_defect_Å": 1.93, "in_the_perfect_film": "Ga at 1.86 Å (4 O), Ga at 1.92 Å (5 O), Zn at 2.09 Å (5 O), Ga at 2.20 Å (6 O)", "moved_from_there_Å": 0.62, "initial-state_shift_in_r²SCAN_eV": 0.44, "of_which_the_change_from_the_perfect_film_eV": 0.6, "absorption_in_the_perfect_film": {"cross-section_in_Mb_at_every_0.5_eV_from_528_eV": {"r²SCAN, whole hole": "0.00 0.00 0.00 0.00 0.00 0.00 0.00 0.02 0.07 0.18 0.38 0.69 1.01 1.16 1.17 1.10 0.92 0.72 0.62 0.64 0.73 0.80 0.77 0.78 0.80 0.71 0.57 0.48 0.43 0.40 0.38 0.38 0.38 0.37 0.39 0.42 0.41 0.41 0.41 0.40 0.37", "r²SCAN, half a hole": "0.00 0.00 0.00 0.00 0.00 0.00 0.01 0.05 0.10 0.18 0.33 0.55 0.80 0.98 1.07 1.18 1.14 0.90 0.76 0.75 0.86 0.96 0.92 0.96 1.00 0.92 0.79 0.68 0.58 0.51 0.49 0.47 0.45 0.44 0.48 0.49 0.48 0.48 0.48 0.45 0.43", "LAK, whole hole": "0.00 0.00 0.00 0.00 0.00 0.00 0.01 0.03 0.08 0.20 0.38 0.66 0.95 1.12 1.19 1.10 0.85 0.66 0.58 0.60 0.70 0.78 0.73 0.74 0.75 0.67 0.55 0.48 0.43 0.40 0.39 0.37 0.36 0.35 0.38 0.40 0.40 0.40 0.41 0.40 0.37"}, "peaks_in_eV_(and_Mb)": {"r²SCAN, whole hole": "534.8 (1.17), 538.5 (0.80), 539.9 (0.81), 545.6 (0.42)", "r²SCAN, half a hole": "535.7 (1.20), 538.5 (0.96), 539.9 (1.00), 545.2 (0.49)", "LAK, whole hole": "535.0 (1.19), 538.5 (0.78), 539.8 (0.76), 547.0 (0.41)"}, "edge_eV": {"r²SCAN, whole hole": 532.7, "r²SCAN, half a hole": 532.77, "LAK, whole hole": 532.67}, "mean_energy_eV": {"r²SCAN, whole hole": 538.96, "r²SCAN, half a hole": 539.34, "LAK, whole hole": 538.97}}, "absorption_with_the_defect": {"cross-section_in_Mb_at_every_0.5_eV_from_528_eV": {"r²SCAN, whole hole": "0.00 0.00 0.00 0.00 0.00 0.00 0.00 0.00 0.01 0.05 0.16 0.37 0.67 0.93 1.05 1.03 0.95 0.94 1.06 1.17 1.18 1.05 1.01 0.94 0.75 0.59 0.47 0.37 0.32 0.31 0.32 0.32 0.34 0.34 0.33 0.32 0.31 0.32 0.31 0.30 0.30", "r²SCAN, half a hole": "0.00 0.00 0.00 0.00 0.00 0.00 0.00 0.01 0.03 0.08 0.17 0.31 0.48 0.64 0.77 0.80 0.80 0.88 1.11 1.33 1.26 1.23 1.37 1.41 1.19 0.91 0.70 0.58 0.50 0.46 0.43 0.43 0.44 0.43 0.41 0.38 0.38 0.37 0.35 0.35 0.36", "LAK, whole hole": "0.00 0.00 0.00 0.00 0.00 0.00 0.00 0.01 0.03 0.08 0.19 0.42 0.69 0.88 0.96 0.97 0.93 0.99 1.13 1.17 1.12 0.97 0.93 0.87 0.70 0.55 0.44 0.36 0.31 0.30 0.32 0.33 0.34 0.34 0.33 0.31 0.29 0.31 0.31 0.29 0.29"}, "peaks_in_eV_(and_Mb)": {"r²SCAN, whole hole": "535.1 (1.05), 537.8 (1.19), 544.2 (0.35)", "r²SCAN, half a hole": "537.6 (1.33), 539.3 (1.42)", "LAK, whole hole": "535.3 (0.97), 537.5 (1.17), 544.3 (0.34)"}, "edge_eV": {"r²SCAN, whole hole": 533.25, "r²SCAN, half a hole": 533.3, "LAK, whole hole": 533.15}, "mean_energy_eV": {"r²SCAN, whole hole": 538.89, "r²SCAN, half a hole": 539.47, "LAK, whole hole": 538.84}}, "change_from_the_perfect_film_eV": {"edge": {"r²SCAN, whole hole": 0.55, "r²SCAN, half a hole": 0.53, "LAK, whole hole": 0.48}, "mean energy": {"r²SCAN, whole hole": -0.08, "r²SCAN, half a hole": 0.14, "LAK, whole hole": -0.13}}, "run_times": ["r²SCAN ground state, with core levels and field gradients, in VASP, 2 runs (173 to 174 atoms): 489 to 633 s each on 16 vCPUs (Intel Xeon).", "r²SCAN single point with a core hole, and its absorption at that density, in VASP, 2 runs (173 to 174 atoms): 1,109 to 2,338 s each on 16 vCPUs (AMD EPYC, Intel Xeon).", "r²SCAN single point with half a core hole, and its absorption at that density, in VASP, 2 runs (173 to 174 atoms): 2,085 to 2,242 s each on 16 vCPUs (AMD EPYC).", "LAK single point with a core hole, and its absorption at that density, in VASP, 2 runs (173 to 174 atoms): 1,776 to 2,059 s each on 16 vCPUs (Intel Xeon).", "LAK ground state, with core levels and field gradients, in VASP, 2 runs (173 to 174 atoms): 730 to 812 s each on 16 vCPUs (AMD EPYC, Intel Xeon)."]}